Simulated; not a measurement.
{"formula": "Pu2Pt", "space_group": "Pnma", "property": "Bader charges", "method": {"name": "r²SCAN, with Bader's analysis of the density", "program": "our DFT code", "known_error": "In our tests on over 100 crystals, our DFT code's and VASP's mean charges of an element differed by 0.01 e in the median, and by about 0.3 e at most, in perchlorates, where our DFT code's match a calculation with all the electrons."}, "notes": ["Sites are numbered by element in the order of the structure's list, and are given only where an element's atoms differ by 0.05 e or more.", "A Bader charge is not an oxidation state: in a salt it's usually smaller, and in an alloy it also counts how the atoms share the space.", "Our own script averages the atoms' charges, and gives any maximum of the density on a bond between two like atoms of a non-metal or metalloid to those atoms.", "Electrons between the atoms, as in an electride, count as an atom's unless the density has a maximum there.", "The values leave out spin–orbit coupling.", "The remaining notes are on the crystal's structure and ground state.", "One compound that might be among its lowest competing phases, Pu₃₁Pt₂₀ (space group I4/mcm, with 102 atoms in its primitive cell), went uncalculated, so the energy above the hull may be too low.", "A partly filled 5f shell has several states in r²SCAN, and a calculation can end in one that is up to 0.1 eV per atom above the lowest, with another gap and another ranking of the magnetic orders. In our tests, r²SCAN's volumes for metals with moments on plutonium ran from 6% too small to 10% too large.", "The ground state's moments on plutonium are the spins alone, without the orbital moments that spin–orbit coupling brings. The real moments on plutonium, and their order, may be quite different, and in many such metals they vanish.", "DFT can miss strong correlation in the 5f bands of plutonium, so the real states at the Fermi level may be quite different.", "r²SCAN can give a metal moments that are too large, or that the real one lacks, and can choose the wrong order."], "caution": "The crystal's structure or ground state is in some doubt; see the notes after the results.", "structure": {"cell": {"a": 7.764, "b": 4.337, "c": 9.082}, "sites": [["Pu", "4c", 0.034, 0.25, 0.1715], ["Pu", "4c", 0.1417, 0.25, 0.5599], ["Pt", "4c", 0.2296, 0.25, 0.8753]], "relaxed_in": "r²SCAN", "starting_structure": "a calculated one from the Open Quantum Materials Database"}, "values": {"mean_charges_e": {"Pu": 0.94, "Pt": -1.89}, "charges_of_unlike_sites_e": {"Pu1": 1.08, "Pu2": 0.81}, "mean_basin_volumes_Å3": {"Pu": 23.8, "Pt": 28.9}}, "ground_state": {"method": "r²SCAN", "program": "our DFT code", "energy_above_hull_meV_per_atom": 17, "magnetic_order": "ferromagnetic"}, "notes_on_the_results": {"notes": ["The remaining notes are on the crystal's structure and ground state.", "Spin–orbit coupling takes the ground state's density of states at the Fermi level from 1.46 to 2.10 per eV per atom. So large a change may come from a sharp peak, and is then unreliable."]}, "run_times": {"this_property": ["Our DFT code, r²SCAN single point with Bader charges (12 atoms, 320 k-points, spin-polarised): 3.8 min on 16 vCPUs (AMD EPYC)."]}}